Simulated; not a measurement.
{"property": "adsorption energy", "adsorbate": "HNEtMe", "adsorbate_name": "ethylmethylamine", "adsorbate_formula": "C3H9N", "surface": "bare monoclinic ZrO₂(-111)", "series": ["Adsorption of the secondary amines on bare monoclinic ZrO₂(-111), changing the alkyl groups", "Adsorption of HNEtMe on bare oxides, changing the oxide"], "definition": "The energy of the slab with one adsorbate, less those of the relaxed clean slab and the free adsorbate, so that a negative one means binding. It has no zero-point, thermal or spin–orbit term.", "method": "Plane-wave PAW DFT, with a dipole correction and Gaussian smearing of 0.01 eV, extrapolated to none. r²SCAN+rVV10 relaxed the slabs at a cutoff of 570 eV with the Γ point. rev-vdW-DF2, RPBE-D3, HSE06-D3 and ωB97M-V are self-consistent single points on those structures, at 510 eV (570 for ωB97M-V). D3 is the dftd3 library's, with zero damping for RPBE and Becke–Johnson damping for HSE06. The free adsorbate is in a box, at Γ, relaxed from a conformer that the learned potential OrbMol chose. The DFT code's cutoffs are the middle of a smooth edge, and its single points have its search for lower electronic states. The slab's runs have no spin, and that with the adsorbate was tested for a magnetic state.", "slab": "The slab was cut from the bulk crystal, with 3 trilayers, of which the lowest is held. Its back is bare and relaxed. Its cell has 72 O and 36 Zr, and one adsorbate on one side, which is 0.75 per nm².", "search": "The learned potential PET-MAD with D3 and another learned potential proposed poses from 240 starts and 48 further moves. DFT took a few steps in 10 trials, and went on to relax 4. The search was for the whole molecule, and didn't look for its reactions, whose products may lie much lower. Starts were put in contact, so a barrier may lie between the gas and a structure here.", "known_errors": "Against 25 measured energies of small molecules on bare MgO, TiO₂ and ZnO, r²SCAN+rVV10 passed our check. It missed them by 0.12 eV on average (20% of their mean), always binding too strongly, and changes between like cases by 0.08 eV (23%). The other methods' errors in the energies were 9% in rev-vdW-DF2, 17% in RPBE-D3, 24% in HSE06-D3 and 19% in ωB97M-V. In 76 adsorptions of molecules on silicon and, less often, its oxide and nitride, mostly weak ones, the mean differences from our values corrected to CCSD(T) were 8% (0.05 eV) for r²SCAN+rVV10, 10% for rev-vdW-DF2, 12% for ωB97M-V, 15% for RPBE-D3 and 17% for HSE06-D3. In 70 random cases, two searches that were at least as thorough as this one differed by over 0.05 eV in five (by up to 1.2 eV, or about 50%), and in a sixth only one of them found a minimum with the molecule whole. So a lower structure is missed in a few per cent or more. In 25 cases, 1.3 to 2 times the area moved the energy by 0.02 eV on average (1%), and 0.19 at most. In 27 cases on nine crystalline faces, a slab half as thick again moved it by 0.01 eV on average (1%) and 0.08 at most, but on rutile TiO₂(110) the thickness moved it by up to 0.3 eV (12%).", "adsorption_energy_eV": {"r²SCAN+rVV10": -1.58, "rev-vdW-DF2": -1.41, "RPBE-D3": -1.41, "HSE06-D3": -1.62, "ωB97M-V": -1.67}, "agreement": "The 5 functionals agree on the sign. They span 0.26 eV, or 16% of r²SCAN+rVV10's value.", "log10_of_the_desorption_rate_per_s": {"about": "Only an estimate, which takes the binding energy for the barrier. Its prefactor of 1e16 per second is assumed, and could be off by two or three powers of ten. Each 0.1 eV of error in the energy is about another, and r²SCAN+rVV10 mostly binds too strongly, so the true rate is probably higher, and may lie outside the range. A reaction may come first.", "150 °C": {"r²SCAN+rVV10": -3, "range_over_the_functionals": [-4, -1]}, "300 °C": {"r²SCAN+rVV10": 2, "range_over_the_functionals": [1, 4]}}, "in_r²SCAN+rVV10": {"geometry": {"about": "A bond here is a distance within 0.4 Å of the sum of two covalent radii, or 0.3 Å with H.", "binding": "Its N is bonded to 1 Zr of the surface.", "bonds_to_the_surface": {"adsorbate N (which had bonds to 2 C and 1 H) to surface Zr (which had bonds to 6 O)": {"ang": [2.44], "bond_index_ICOBI": [0.33]}}, "height_of_its_lowest_N_over_the_outermost_O_ang": 1.29, "its_most_changed_bonds_free_and_adsorbed_ang": {"C–N": [[1.455, 1.483], [1.452, 1.47]]}, "angles_free_and_adsorbed_deg": {"at its bonded N": [[108.9, 109.5, 112.6], [107.6, 109.0, 109.6]]}, "largest_move_in_the_slab_but_for_H_ang": {"O": 0.15}, "shortest_distance_to_its_periodic_images_ang": 7.03}, "parts_of_the_energy_eV": {"straining_the_slab": 0.19, "straining_the_adsorbate": 0.06, "joining_the_two_in_those_shapes": -1.83}, "rVV10's_term_within_the_whole_eV": -0.39, "bader_charges_e": {"net_on_the_adsorbate's_atoms": 0.07, "at_its_closest_bonds_before_and_after": {"adsorbate N (which had bonds to 2 C and 1 H)": [-1.03, -1.1], "surface Zr (which had bonds to 6 O)": [2.65, 2.67]}}, "dipole_of_the_free_adsorbate_debye": 0.9, "shift_of_the_vacuum_level_on_adsorption_eV": -0.65, "structure": {"about": "In Å, from the slab's nearest atom, with z along the outward normal.", "cell_ang": [[11.97, 0.0, 0.0], [-4.981, 11.115, 0.0], [0.0, 0.0, 30.0]], "adsorbate": ["C -1.13 -1.44 2.61", "C 0.17 -2.19 2.82", "N 1.23 -1.86 1.83", "C 2.51 -2.44 2.25", "H -1.81 -1.68 3.42", "H -1.63 -1.74 1.69", "H -0.96 -0.37 2.60", "H 0.56 -1.99 3.82", "H 0.00 -3.27 2.74", "H 1.34 -0.84 1.80", "H 2.48 -3.52 2.14", "H 3.31 -2.02 1.65", "H 2.73 -2.19 3.30"], "nearest_atoms_of_the_slab": ["O 0.00 0.00 0.00", "Zr 0.62 -2.15 -0.52", "O -3.55 -2.80 0.54", "O 2.72 0.86 0.54", "O 2.64 -1.57 -0.75", "O 1.87 -3.92 -0.39", "O -0.59 -3.75 0.11", "Zr 3.79 -3.39 -0.92", "O -1.41 -1.69 -1.36", "Zr -2.45 -3.62 -0.90", "Zr -1.86 0.34 -0.90", "O -3.78 -0.21 -0.35", "Zr 3.86 0.09 -0.92", "O 5.66 -3.79 0.00", "O 2.10 -6.49 0.54", "Zr 1.23 1.82 -0.39", "O 5.73 0.00 0.10", "O 5.03 -1.81 -1.62", "Zr 0.57 -5.61 -0.37"]}}, "orbital_levels_from_the_vacuum_eV": {"about": "A thin slab's edges differ from a thick crystal's, and may be those of either face. An empty level within 1.2 eV of the vacuum is left out.", "r²SCAN+rVV10": {"clean_slab_over_the_whole_zone": {"highest_filled": -6.85, "lowest_empty": -2.74}, "free_adsorbate": {"highest_filled": -5.27}, "with_the_adsorbate_on_the_mesh": {"highest_filled": -6.23, "lowest_empty": -2.07, "shares_of_those_on_the_adsorbate": [0.0, 0.0]}}, "HSE06": {"clean_slab_over_the_whole_zone": {"highest_filled": -7.54, "lowest_empty": -2.34}, "free_adsorbate": {"highest_filled": -6.05}, "with_the_adsorbate_on_the_mesh": {"highest_filled": -6.92, "lowest_empty": -1.67, "shares_of_those_on_the_adsorbate": [0.0, 0.01]}}}, "runs_below": "They are those on the slab with its adsorbate, and any that ran out of memory. The references' had like inputs, and are left out with their warnings. The first steps were stopped after six on purpose, which the DFT code can call a failure.", "run_times": ["relaxations with a learned potential, and not DFT (121 atoms): 35 s on one shared H100.", "search for poses with the learned potential PET-MAD-S 1.6.0 and D3 (121 atoms): 1,459 s on 16 vCPUs (AMD EPYC).", "r²SCAN+rVV10 first steps from several poses in the DFT code, 3 runs (121 atoms): 472 to 567 s each on 8 vCPUs (AMD EPYC, Intel Xeon).", "r²SCAN+rVV10 relaxation, 3 runs (121 atoms): 52 to 291 s each on 8 vCPUs (Intel Xeon).", "r²SCAN+rVV10 single point, 2 runs (121 atoms): 476 to 701 s each on 8 vCPUs (Intel Xeon).", "rev-vdW-DF2 and RPBE single points (121 atoms): 47 s on 8 vCPUs (AMD EPYC).", "HSE06 single point (121 atoms): 738 s on 8 vCPUs (AMD EPYC).", "run in the DFT code that needed more memory: 1,433 s on 8 vCPUs (Intel Xeon).", "ωB97M-V single point (121 atoms): 2,053 s on 16 vCPUs (Intel Xeon)."]}